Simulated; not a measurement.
{"formula": "SrFe3(PO4)3", "space_group": "Imma", "property": "phonon spectrum", "method": {"name": "harmonic phonons by finite displacements in r²SCAN+U", "program": "The DFT code for the forces and phonopy 4.13 for the interpolation, with our own scripts for the force constants and sums", "known_error": "In our tests of r²SCAN on magnetic insulators, mostly with a U, the highest optical frequency at Γ, without any longitudinal shift, was typically 1% from the measured one and at worst 35% (17 crystals), and the entropy, which lacks the spins' part, up to 22% too low (4)."}, "notes": ["The force constants are from frozen waves at 5 distinct wavevectors, on a superlattice that is at least 13 Å across.", "The LO–TO splitting is from Born charges and ε∞ found by perturbation theory with PBEsol+U, on the crystal as relaxed in PBEsol+U, with a U of 3.5 eV on Fe, so the longitudinal modes and the highest frequency are less sure than the rest.", "The optical frequencies at Γ are without the shift of the longitudinal modes.", "The sums over the modes are given whether or not the crystal survives to each temperature, and leave out anharmonicity, thermal expansion and the spins' part.", "An instability between the calculated wavevectors could be missed, as could a weak one to a uniform strain.", "The Debye temperature is that of a Debye spectrum with the same mean frequency, and can lie far from the usual one, which rests on the sound waves.", "The dispersion's lines are in the reciprocal axes of the conventional cell, and run from Γ up to the wave that doubles the primitive cell. A point with * is interpolated, which is least sure for the lowest branches, and can make a real mode imaginary. At ζ = 0 the longitudinal modes have their shift for that direction. Only the lowest and the highest modes are listed, and … stands for the rest.", "Wavevectors q are in the reciprocal axes of the conventional cell. After ≡ comes the shortest equivalent one.", "The remaining notes are on the crystal's structure and ground state.", "In our tests on oxides, the gap in r²SCAN with a U missed measured ones by 0.5 eV on average, and was about as often too wide as too narrow.", "r²SCAN+U can choose the wrong magnetic order, or give one to a crystal that really has none."], "values": {"has_imaginary_modes": false, "highest_frequency_cm-1": 1166, "optical_frequencies_at_gamma_cm-1": [81, 90, 95, 96, 105, 106, 114, 126, 128, 132, 132, 137, 142, 147, 155, 157, 159, 168, 171, 183, 185, 190, 201, 207, 215, 217, 218, 219, 221, 222, 223, 224, 226, 233, 235, 241, 242, 253, 258, 262, 267, 267, 270, 279, 285, 287, 291, 293, 295, 298, 304, 313, 317, 345, 382, 393, 400, 405, 408, 427, 437, 442, 452, 452, 459, 477, 479, 482, 487, 515, 519, 529, 534, 550, 556, 556, 577, 581, 583, 585, 589, 607, 608, 622, 630, 637, 649, 880, 892, 898, 932, 938, 938, 952, 959, 963, 968, 990, 996, 1017, 1027, 1035, 1035, 1051, 1073, 1081, 1085, 1093, 1096, 1096, 1099], "highest_longitudinal_frequency_at_gamma_cm-1": 1159, "frequencies_at_zone_boundary_cm-1": {"q = (1/2, 1/2, 0)": [66, 66, 71, 71, 92, 92, 103, 103, 113, 113, 128, 128, 132, 132, 141, 141, 153, 153, 167, 167, 172, 172, 184, 184, 186, 186, 201, 201, 214, 214, 218, 218, 221, 221, 230, 230, 238, 238, 246, 246, 252, 252, 260, 260, 272, 272, 280, 280, 289, 289, 298, 298, 308, 308, 316, 316, 372, 372, 390, 390, 418, 418, 438, 438, 451, 451, 456, 456, 473, 473, 488, 488, 517, 517, 537, 537, 553, 553, 567, 567, 583, 583, 589, 589, 608, 608, 629, 629, 645, 645, 888, 888, 927, 927, 939, 939, 961, 961, 963, 963, 1001, 1001, 1024, 1024, 1039, 1039, 1077, 1077, 1086, 1086, 1092, 1092, 1108, 1108], "q = (0, 0, 1) ≡ (0, 1, 0)": [72, 72, 82, 84, 87, 93, 100, 102, 108, 108, 110, 112, 124, 136, 148, 148, 159, 160, 166, 176, 177, 178, 180, 185, 193, 199, 201, 204, 209, 214, 217, 217, 218, 218, 221, 222, 226, 232, 234, 247, 250, 253, 259, 262, 263, 269, 270, 275, 285, 291, 296, 300, 301, 320, 338, 350, 350, 378, 395, 403, 404, 405, 430, 441, 442, 450, 457, 464, 467, 469, 484, 498, 514, 514, 532, 545, 550, 559, 560, 568, 583, 585, 587, 596, 606, 611, 612, 643, 647, 650, 880, 891, 898, 929, 942, 945, 955, 958, 964, 986, 990, 1002, 1025, 1036, 1037, 1040, 1071, 1072, 1074, 1081, 1087, 1112, 1112, 1112], "q = (1/2, 0, 1/2)": [76, 84, 87, 93, 95, 95, 113, 125, 127, 134, 143, 144, 152, 152, 154, 155, 157, 163, 163, 170, 173, 177, 178, 182, 184, 185, 188, 197, 200, 203, 212, 215, 217, 221, 221, 227, 237, 242, 244, 246, 248, 254, 261, 262, 265, 272, 279, 279, 280, 282, 295, 303, 305, 306, 315, 336, 378, 379, 399, 400, 415, 419, 424, 427, 442, 445, 449, 452, 465, 467, 479, 481, 528, 534, 539, 544, 552, 553, 561, 564, 575, 576, 586, 587, 616, 624, 625, 634, 640, 647, 895, 895, 912, 924, 938, 944, 954, 959, 960, 961, 1000, 1003, 1020, 1024, 1028, 1042, 1046, 1052, 1074, 1081, 1095, 1110, 1149, 1152], "q = (0, 1/2, 1/2)": [80, 81, 88, 92, 103, 108, 116, 122, 128, 131, 136, 139, 143, 147, 151, 158, 158, 165, 167, 168, 168, 176, 178, 178, 179, 180, 187, 201, 206, 207, 208, 215, 224, 227, 230, 231, 236, 240, 241, 245, 246, 250, 263, 264, 271, 272, 273, 277, 281, 285, 293, 298, 299, 303, 320, 323, 381, 385, 402, 406, 412, 412, 427, 434, 442, 444, 446, 457, 464, 469, 478, 481, 526, 535, 544, 545, 550, 551, 564, 564, 574, 575, 583, 592, 621, 622, 631, 634, 636, 644, 886, 886, 925, 930, 933, 938, 958, 960, 960, 965, 989, 1010, 1019, 1029, 1029, 1030, 1043, 1063, 1076, 1086, 1092, 1108, 1136, 1165]}, "dispersion_cm-1": {"(ζ, 0, 0)": {"ζ = 0": [0, 0, 0, 81, 90, 95, 100, 105, 106, 114, 128, 129, 132, 132, 137, 142, 147, "…", 1085, 1093, 1096, 1099, 1105], "ζ = 1/2*": [57, 57, 82, 85, 86, 90, 97, 100, 111, 120, 125, 125, 128, 131, 137, "…", 1081, 1089, 1104, 1107, 1109], "ζ = 1": [71, 72, 82, 84, 87, 93, 101, 102, 108, 108, 110, 112, 124, 136, 148, "…", 1081, 1087, 1111, 1112, 1112]}, "(0, ζ, 0)": {"ζ = 0": [0, 0, 0, 81, 90, 95, 96, 106, 112, 114, 126, 128, 132, 132, 137, 142, 147, "…", 1093, 1096, 1096, 1099, 1113], "ζ = 1/2*": [41, 43, 79, 81, 86, 98, 99, 104, 105, 115, 117, 121, 124, 131, 132, "…", 1085, 1092, 1097, 1107, 1115], "ζ = 1": [71, 72, 82, 84, 87, 93, 101, 102, 108, 108, 110, 112, 124, 136, 148, "…", 1081, 1087, 1111, 1112, 1112]}, "(0, 0, ζ)": {"ζ = 0": [0, 0, 0, 81, 90, 95, 96, 105, 106, 114, 126, 129, 132, 133, 137, 142, 147, "…", 1085, 1093, 1096, 1096, 1159], "ζ = 1/2*": [73, 80, 88, 91, 103, 116, 118, 123, 123, 128, 131, 134, 146, 146, 155, "…", 1081, 1092, 1114, 1135, 1165], "ζ = 1": [71, 72, 82, 84, 87, 93, 101, 102, 108, 108, 110, 112, 124, 136, 148, "…", 1081, 1087, 1111, 1112, 1112]}}, "density_of_states": {"bin_width_cm-1": 100, "percent_of_modes": [5, 19, 22, 6, 11, 11, 5, 0, 2, 8, 9, 2]}, "mean_frequency_cm-1": 463, "mean_frequency_by_element_cm-1": {"Sr": 117, "Fe": 221, "P": 637, "O": 509}, "debye_temperature_of_the_mean_frequency_K": 889, "widest_gap_cm-1": 230, "branch_groups": [{"branches": 72, "range_cm-1": [0, 498], "kinetic_energy_percent": {"O": 58, "Fe": 24}}, {"branches": 18, "range_cm-1": [514, 650], "kinetic_energy_percent": {"O": 76, "P": 22}}, {"branches": 6, "range_cm-1": [880, 945], "kinetic_energy_percent": {"O": 75, "P": 25}}, {"branches": 18, "range_cm-1": [952, 1166], "kinetic_energy_percent": {"O": 67, "P": 33}}], "zero_point_energy_meV_per_atom": 86.1, "vibrational_free_energy_meV_per_atom": {"50 K": 86, "100 K": 85, "200 K": 77, "298 K": 63, "600 K": -13, "1000 K": -165}, "vibrational_entropy_J_per_K_mol_atoms": {"50 K": 0.9, "100 K": 3.9, "200 K": 10.9, "298 K": 16.9, "600 K": 30.5, "1000 K": 42.2}, "isochoric_heat_capacity_J_per_K_mol_atoms": {"50 K": 2.3, "100 K": 6.9, "200 K": 13.2, "298 K": 16.8, "600 K": 21.8, "1000 K": 23.7}, "isochoric_specific_heat_at_298_K_J_per_g_K": 0.592, "mean_on_site_force_constant_N_per_m": {"Sr": 85, "Fe": 201, "P": 981, "O": 332}, "rms_displacement_along_one_axis_at_298_K_Å": {"Sr": 0.093, "Fe": 0.074, "P": 0.065, "O": 0.084}, "rms_displacement_along_one_axis_at_0_K_Å": {"Sr": 0.043, "Fe": 0.041, "P": 0.039, "O": 0.056}, "rms_displacement_by_axis_at_298_K_Å": {"Sr": {"a": 0.096, "b": 0.105, "c": 0.075}, "Fe": {"a": 0.071, "b": 0.072, "c": 0.079}, "P": {"a": 0.067, "b": 0.064, "c": 0.063}, "O": {"a": 0.087, "b": 0.083, "c": 0.083}}}, "structure": {"cell": {"a": 10.484, "b": 13.47, "c": 6.542}, "sites": [["Sr", "4e", 0, 0.25, 0.4002], ["Fe", "4a", 0, 0, 0], ["Fe", "8g", 0.25, 0.6321, 0.25], ["P", "4e", 0, 0.25, 0.9052], ["P", "8g", 0.25, 0.0733, 0.25], ["O", "8h", 0, 0.1574, 0.0417], ["O", "8i", 0.1164, 0.25, 0.76], ["O", "16j", 0.1386, 0.0012, 0.796], ["O", "16j", 0.2103, 0.1363, 0.4329]], "relaxed_in": "r²SCAN+U (U = 2.5 eV on Fe)", "starting_structure": "a measured one from the Crystallography Open Database"}, "ground_state": {"method": "r²SCAN+U", "program": "dft", "energy_above_hull_meV_per_atom": 0, "magnetic_order": "antiferromagnetic"}, "notes_on_the_results": {"notes": ["The zone's boundary is listed only where a wave doubles the cell. The softest mode there has 32% of its kinetic energy on Sr, 28% on Fe, 28% on O and 13% on P. Sr moves furthest.", "The forces are those of its calculated antiferromagnetic order at 0 K."]}, "run_times": {"this_property": ["r²SCAN+U single point, 54 runs (76 atoms, 64 k-points, spin-polarised): 2.0 to 12 min each on 16 vCPUs, summing to 4.4 h.", "r²SCAN+U single point, 92 runs (152 atoms, 32 k-points, spin-polarised): 4.4 to 10 min each on 32 vCPUs (AMD EPYC), summing to 8.4 h.", "PBEsol+U single point, 4 runs (76 atoms, spin-polarised): from 22 s (12 k-points) to 65 s (54 k-points) on 16 vCPUs (AMD EPYC), summing to 2.9 min.", "PBEsol+U search for the lowest filling of the orbitals (76 atoms, 4 k-points, spin-polarised, light settings): 88 s on 16 vCPUs (AMD EPYC).", "PBEsol+U relaxation (76 atoms, 24 k-points, spin-polarised, 6 steps): 64 s on 16 vCPUs (AMD EPYC).", "PBEsol+U single point with band energies, 2 runs (76 atoms, 54 k-points, spin-polarised): 1.7 min (bands at 53 k-points) and 2.2 min (bands at 55 k-points) on 16 vCPUs (AMD EPYC).", "PBEsol+U DFPT permittivity and Born charges with their ground state (76 atoms, 45 k-points, 96-point k-mesh for the field's response in a reduced basis, spin-polarised): 50 min on 32 vCPUs (Intel Xeon).", "phonopy, phonon spectrum and thermal properties from given force constants (38 atoms): 33 s on 4 vCPUs (Intel Xeon).", "phonopy, phonon density of states from given force constants (38 atoms): 12 s on 4 vCPUs (Intel Xeon).", "phonopy, phonon dispersion from given force constants (38 atoms): 4 s on 4 vCPUs (Intel Xeon).", "Together these used 367 vCPU-hours."]}}